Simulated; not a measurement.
{"compound": "C20H34Ge2N4", "formula": "C20H34Ge2N4", "g_per_mol": 475.8, "smiles": "CC[N]1[Ge][N](CC)c2cc3c(cc21)[N](CC(C)(C)C)[Ge][N]3CC(C)(C)C", "crystal": "The start is a measured structure (at 153 K, Krupski et al., 2012, doi:10.1021/om3000604; COD 4076580). As it's used here, it's in P2_1/c and is made of molecules, with 4 C20H34Ge2N4 in a primitive cell.", "method": "Plane-wave PAW DFT in VASP 6.6.1, at 520 eV, without spin–orbit coupling. rev-vdW-DF2 relaxed the crystal, with its cell and in its starting symmetry unless a mode at Γ proved clearly unstable, and the free molecule. r²SCAN-D4, r²SCAN+rVV10 and, in all but the dearest crystals, PBE0-D4 are single points on those structures. The compound is taken to stay this crystal and to evaporate whole: melting, other crystal forms, the loss of a ligand and decomposition weren't calculated, so a value doesn't show that it can be sublimed. Each molecule is in a cube that keeps it over 9 Å from its images, with a dipole correction. The crystal's k-mesh is 3×1×1 for its energies, in a primitive cell of 6.0×16.6×22.3 Å, and repeats over at least 10.5 Å for its relaxation. PBE0's exact exchange is cut off at 7 Å in both phases. No larger or smaller molecule was tried in the vapour. Its vibrations weren't calculated, so it has no vapour pressure, and the crystal's stability is untested.", "known_errors": ["In a check against measurements, rev-vdW-DF2 met our marks for enthalpies and temperatures, but missed our mark for changes between like compounds. They're mostly halides, carbonyls, cyclopentadienyls and β-diketonates, with no amide or alkoxide. Some vibrations, single points and gases' shapes were redone after its first scores.", "On 69 measured crystals the enthalpy's mean error was 13% in rev-vdW-DF2, 13% in r²SCAN-D4, 19% in r²SCAN+rVV10 and 11% in PBE0-D4, with biases of +8%, +3%, +17% and +3%. Part of that is the measurements', as two of one compound differ by 13% on average, in the 39 that have several. In rev-vdW-DF2 the change between 92 like pairs was off by 14 kJ/mol (81% of its mean size), with the right sign in 40 of the 53 changes of 10 kJ/mol or more.", "On 29, the kelvins at which a measured pressure is reached were off by 8%, 12%, 8% and 12%, in that order of methods, and the pressures by a mean 1.0, 1.6, 1.0 and 1.7 powers of ten. For the 16 metal-organics, hypothetical packings included, log10 of the calculated pressure over the measured one averaged +1.2, +1.9, +0.1 and +2.4, and 9 M(acac)3's entropies of sublimation were 12 to 20% too high, which r²SCAN+rVV10's high enthalpies offset.", "Hypothetical packings were off by 24% in 25 enthalpies and 15% in 6 temperatures, in rev-vdW-DF2. The worst temperature, ZrBr4's, was off by -44%.", "A second DFT program, our DFT code, repeated 44 early crystals' static energies on the same structures. It differed by a mean 1.5% in r²SCAN+rVV10, but was always lower in rev-vdW-DF2: by 4 to 7% for compounds with carbon, and by up to 18% for halides.", "In small crystals, 680 eV (six tested) or finer grids (five) moved the static energies by 0.6% at most. Another 3 Å on the least vacuum and the mesh's least repeat (eleven) moved them by up to 0.3%, or 2% in SbI3. A larger cell for the vibrations moved six crystals' entropies by up to 1.6%, and their lowest optical modes by up to 7%, but in 39 whose first cell had forces of over 0.04 eV/Å it moved the entropy by up to 6%, and in 17 of those a low mode by 10 to 58%. ", "For a random 30 early molecules of over 35 atoms, a longer search of the gas's shapes, from another seed, gained at most 0.6 kJ/mol (0.3% of the static energy). "], "spin": {"net_unpaired_electrons": "0", "about": "No other spin of the crystal's own molecule was calculated."}, "sublimation": [{"change": "C20H34Ge2N4, crystal → C20H34Ge2N4, gas", "static_energy_kJ_per_mol": {"rev-vdW-DF2": 159.4, "r²SCAN-D4": 148.7, "r²SCAN+rVV10": 167.8, "PBE0-D4": 158.8, "range": "19.1 kJ/mol, 12% of their mean size"}, "enthalpy_at_298_K_kJ_per_mol_guessed_as_2RT_less": {"rev-vdW-DF2": 154.5, "r²SCAN-D4": 143.8, "r²SCAN+rVV10": 162.9, "PBE0-D4": 153.9, "range": "19.1 kJ/mol, 12% of their mean size"}}], "parts_of_the_first_static_energy_kJ_per_mol": {"parting_the_rigid_molecules_in_rev-vdW-DF2": 167.3, "their_relaxing_in_the_gas_in_rev-vdW-DF2": -7.9, "the_D4_term_of_r²SCAN-D4": 103.6, "the_D4_term_of_PBE0-D4": 178.0}, "in_rev-vdW-DF2": {"mean_bonds_Å": {"measured": {"Ge–N": 1.865}, "relaxed_crystal": {"Ge–N": 1.893}, "gas": {"Ge–N": 1.886}}, "crystal": {"density_g_per_cm3": 1.461, "short_contacts_between_molecules_Å": {"Ge···C": 3.36, "Ge···H": 2.97, "Ge···Ge": 4.23}, "space_group": "P2_1/c", "hall_symbol": "-P 2ybc", "cell_Å_and_degrees": [16.559, 5.991, 22.319, 90.0, 102.296, 90.0], "fractional_sites": "Ge 0.4450 0.8175 0.2949; Ge 0.1890 0.7441 0.3184; N 0.3748 0.6195 0.2418; N 0.4212 0.6274 0.3574; N 0.2074 0.9410 0.2566; N 0.2488 0.9587 0.3723; C 0.2877 0.2819 0.2422; C 0.3371 0.2958 0.3719; C 0.3413 0.4500 0.2708; C 0.3667 0.4558 0.3360; C 0.2585 0.1204 0.2780; C 0.2826 0.1291 0.3434; C 0.3971 0.8191 0.1493; C 0.5223 0.8204 0.4386; C 0.0696 0.9344 0.0953; C 0.0244 0.8745 0.1942; C 0.0840 0.2428 0.1732; C 0.1113 0.9605 0.4440; C 0.1963 0.3087 0.4598; C 0.2231 0.0042 0.5383; C 0.3578 0.6221 0.1753; C 0.4560 0.6412 0.4227; C 0.1762 0.8989 0.1917; C 0.2627 0.9401 0.4386; C 0.0883 0.9897 0.1641; C 0.1978 0.0553 0.4695; H 0.2688 0.2776 0.1923; H 0.3553 0.3036 0.4218; H 0.3757 0.9792 0.1649; H 0.3805 0.8154 0.0987; H 0.4651 0.8145 0.1634; H 0.5750 0.7831 0.4173; H 0.5453 0.8283 0.4886; H 0.4980 0.9866 0.4227; H 0.0079 0.9961 0.0727; H 0.0709 0.7525 0.0876; H 0.1154 0.0126 0.0725; H 0.0352 0.9138 0.2436; H 0.0269 0.6914 0.1894; H 0.9614 0.9310 0.1731; H 0.1022 0.2879 0.2221; H 0.0205 0.3026 0.1555; H 0.1252 0.3326 0.1484; H 0.0662 0.0321 0.4687; H 0.1104 0.7772 0.4490; H 0.0904 0.0014 0.3950; H 0.1481 0.3852 0.4805; H 0.1830 0.3518 0.4106; H 0.2561 0.3849 0.4815; H 0.2852 0.0714 0.5578; H 0.2242 0.8227 0.5470; H 0.1793 0.0802 0.5632; H 0.2903 0.6230 0.1572; H 0.3812 0.4640 0.1592; H 0.4064 0.6726 0.4482; H 0.4833 0.4770 0.4390; H 0.1743 0.7159 0.1846; H 0.2199 0.9659 0.1649; H 0.3248 0.0037 0.4602; H 0.2625 0.7606 0.4502"}, "gas": {"C20H34Ge2N4": {"search": "The learned potential OrbMol-v2 relaxed 88 shaken starts, with any groups turned, and no other isomer tried. DFT relaxed the shape that it has in the crystal's start, and the potential's lowest. The second ended lower, by 4.9 kJ/mol.", "dipole_D": 0.7, "structure_Å": "Ge 4.407 -0.814 0.113; Ge -3.268 -0.134 -0.801; N 3.206 0.230 -0.897; N 2.839 -1.509 0.893; N -1.707 0.705 -1.450; N -2.076 -1.041 0.347; C 0.774 0.603 -1.253; C 0.361 -1.352 0.758; C 1.869 -0.002 -0.625; C 1.661 -0.987 0.388; C -0.529 0.234 -0.891; C -0.737 -0.754 0.126; C 3.497 2.669 -1.318; C 2.542 -1.859 3.342; C -1.797 4.065 -3.291; C -3.230 3.394 -1.352; C -0.754 3.597 -1.059; C -1.663 -0.707 3.371; C -3.216 -2.659 3.629; C -4.053 -0.507 2.663; C 3.605 1.243 -1.864; C 2.818 -2.486 1.973; C -1.717 1.716 -2.497; C -2.504 -2.014 1.342; C -1.870 3.191 -2.030; C -2.850 -1.454 2.750; H 0.936 1.354 -2.023; H 0.207 -2.101 1.532; H 2.477 2.886 -0.969; H 3.763 3.403 -2.094; H 4.180 2.802 -0.465; H 1.593 -1.303 3.342; H 3.345 -1.156 3.607; H 2.489 -2.636 4.121; H -0.828 3.945 -3.803; H -1.912 5.130 -3.032; H -2.596 3.804 -4.005; H -3.313 2.794 -0.431; H -4.059 3.106 -2.020; H -3.366 4.452 -1.076; H -0.729 2.937 -0.178; H -0.914 4.630 -0.709; H 0.234 3.557 -1.544; H -1.951 -0.283 4.346; H -1.324 0.117 2.724; H -0.808 -1.382 3.540; H -3.487 -2.330 4.645; H -2.370 -3.360 3.715; H -4.076 -3.210 3.213; H -4.927 -1.009 2.215; H -3.822 0.381 2.053; H -4.339 -0.158 3.668; H 2.999 1.136 -2.784; H 4.649 1.038 -2.154; H 2.069 -3.269 1.750; H 3.799 -2.989 1.991; H -2.565 1.498 -3.172; H -0.803 1.624 -3.112; H -1.737 -2.803 1.445; H -3.411 -2.515 0.958"}}}, "run_times": ["r²SCAN single point on a molecule, to choose its spin, in VASP (60 atoms): 107 s on 16 vCPUs (Intel Xeon).", "rev-vdW-DF2 relaxation of a crystal and its cell in VASP (240 atoms): 1,386 s on 32 vCPUs (AMD EPYC).", "single points on a crystal, up to r²SCAN+rVV10, in VASP (240 atoms): 1,418 s on 32 vCPUs (Intel Xeon).", "single points on a crystal, up to PBE0, in VASP (240 atoms): 7,944 s on 32 vCPUs (AMD EPYC).", "rev-vdW-DF2 single point on a molecule in its crystal's shape, in VASP (60 atoms): 180 s on 16 vCPUs (AMD EPYC).", "a search of a molecule's shapes, with the learned potential OrbMol-v2 (60 atoms): 220 s on 8 vCPUs (AMD EPYC).", "rev-vdW-DF2 relaxation of a molecule in VASP, 2 runs (60 atoms): 939 to 1,534 s each on 16 vCPUs (Intel Xeon).", "single points on a molecule, up to r²SCAN+rVV10, in VASP (60 atoms): 635 s on 16 vCPUs (AMD EPYC).", "single points on a molecule, up to PBE0, in VASP (60 atoms): 678 s on 16 vCPUs (AMD EPYC)."]}